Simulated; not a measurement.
{"formula": "OsBr5Cl", "space_group": "P-1", "property": "orbital make-up of the electronic states", "method": {"name": "r²SCAN+rVV10, with Löwdin's projections of the states", "program": "our DFT code", "known_error": "In our tests on 61 crystals, our DFT code and VASP agreed within 0.05 eV on a centre and 1 point on a share nine times in ten, but another choice of orbitals often changes a share by 10 to 60% of itself, and typically moves a centre by 0.1 eV, or by 0.3 for an early metal's d and 0.7 for a metal's p."}, "notes": ["Our DFT code projects the states on free atoms' orbitals, made orthogonal by Löwdin's method, and our own script averages over energy, so counts and shares are approximate.", "A shell's centre is the mean energy of the middle 80% of its filled states, over all its element's atoms, and its marks are the means around their 10% and 90% points. Its count includes its share of the bonds, so a formally empty shell has one too.", "Energies are from the valence-band top, and states are counted down to −12 eV, or −17 for Br 4p and Cl 3p. A shell may have gaps between its marks, so its centre is a mean and needn't be a level. Weight in a distant band can pull a mark far out, and the centre too.", "The shares of the highest filled and the lowest empty state are means over any states that are degenerate with them. Those within 0.3 eV can differ, since a flatter band nearby can outweigh that state.", "The rest of the states lies in shells that aren't named, such as most elements' outer s, or in no orbital, as between the atoms. Most metals' empty p shells aren't projected on, so their neighbours' counts and shares take in part of that weight.", "These states are calculated without spin–orbit coupling, which would split Br 4p and Os 5d, and could mix or swap the make-up of the band edges.", "The remaining notes are on the crystal's structure and ground state.", "The ground state's two gaps alone don't show whether spin–orbit coupling has inverted the bands.", "Without a U, the gap in r²SCAN+rVV10 of a compound with moments on an open d shell can be several times too narrow.", "The magnetic orders were compared without spin–orbit coupling, which is strong on Os, and can change which is lowest.", "r²SCAN+rVV10 can choose the wrong magnetic order, or give one to a crystal that really has none."], "structure": {"cell": {"a": 6.71, "b": 7.478, "c": 9.076, "alpha": 103.71, "beta": 112.01, "gamma": 86.77}, "sites": [["Os", "1a", 0, 0, 0], ["Os", "1b", 0, 0, 0.5], ["Br", "2i", 0.0568, 0.1467, 0.2954], ["Br", "2i", 0.181, 0.7214, 0.0687], ["Br", "2i", 0.2177, 0.2602, 0.7143], ["Br", "2i", 0.2952, 0.5307, 0.6101], ["Br", "2i", 0.3331, 0.8318, 0.5221], ["Cl", "2i", 0.3222, 0.1365, 0.053]], "relaxed_in": "r²SCAN+rVV10", "starting_structure": "a calculated one from the Alexandria database"}, "values": {"filled_shells": {"Os 5d": {"electrons_per_atom": 6.3, "centre_eV": -3.39, "lower_mark_eV": -5.6, "upper_mark_eV": -0.6}, "Br 4p": {"electrons_per_atom": 5.1, "centre_eV": -2.99, "lower_mark_eV": -5.6, "upper_mark_eV": -1.0}, "Cl 3p": {"electrons_per_atom": 5.3, "centre_eV": -3.03, "lower_mark_eV": -5.5, "upper_mark_eV": -1.1}}, "shares_within_0.3_eV_of_the_valence_band_top_percent": {"Os 5d": 50, "Br 4p": 43, "Cl 3p": 5, "the rest": 2}, "shares_within_0.3_eV_of_the_conduction_band_bottom_percent": {"Os 5d": 55, "Br 4p": 29, "Cl 3p": 14, "the rest": 2}, "shares_of_the_highest_filled_state_percent": {"Os 5d": 55, "Br 4p": 40, "Cl 3p": 3, "the rest": 2}, "shares_of_the_lowest_empty_state_percent": {"Os 5d": 53, "Br 4p": 26, "Cl 3p": 18, "the rest": 3}}, "ground_state": {"method": "r²SCAN+rVV10", "program": "our DFT code", "energy_above_hull_meV_per_atom": 70, "magnetic_order": "antiferromagnetic"}, "run_times": {"this_property": ["Our DFT code, r²SCAN+rVV10 single point with density of states (28 atoms, 48 k-points, 280-point k-mesh for the density of states, spin-polarised): 17 min on 16 vCPUs (Intel Xeon)."]}}